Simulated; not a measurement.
{"formula": "Y2IrPt3Si4", "space_group": "P-4m2", "property": "Mössbauer parameters", "of": {"nucleus": "193Ir"}, "method": {"name": "r²SCAN", "program": "dft", "known_error": "These runs use's own PAW data, which differ from the ground state's."}, "notes": ["Spin–orbit coupling is left out, which can move the gradients at and beside Ir and Pt. In our tests it moved some heavy elements' by next to nothing, and Bi's in Bi₂Se₃ by over half."], "values": {"sites": {"Ir": {"isomer_shift_mm_per_s": -0.33, "quadrupole_splitting_mm_per_s": -2.71, "Vzz_1e21_V_per_m2": -17.5, "asymmetry": 0, "Vzz_axis": "along c"}}}, "structure": {"cell": {"a": 4.085, "c": 10.099}, "sites": [["Y", "2g", 0, 0.5, 0.2511], ["Ir", "1a", 0, 0, 0], ["Pt", "1b", 0.5, 0.5, 0], ["Pt", "2g", 0, 0.5, 0.6279], ["Si", "1c", 0.5, 0.5, 0.5], ["Si", "1d", 0, 0, 0.5], ["Si", "2g", 0, 0.5, 0.8648]], "relaxed_in": "r²SCAN", "starting_structure": "a calculated one from the Alexandria database"}, "ground_state": {"method": "r²SCAN", "program": "dft", "energy_above_hull_meV_per_atom": 10, "magnetic_order": "none"}, "notes_on_the_results": {"notes": ["The parameters are for atoms at rest. Velocities are for the γ ray of 73 keV. The splitting has the sign of eQVzz, for the ground level's tabulated quadrupole moment Q of +751 mb (Stone, IAEA, INDC(NDS)-0833, 2021).", "By Löwdin's projections in the DFT code, Ir's d orbitals hold 8.09 electrons, and dxy + dx²−y² − (dxz + dyz)/2 − dz² is −0.14, with z along the axis of Vzz. These counts move charge from anions to cations, so they compare only between sites with like neighbours, and to about 0.03 electron. A positive imbalance makes Vzz more positive, but uneven p orbitals, which aren't counted, often outweigh it.", "The isomer shift is against Ir metal, from the density at the nucleus by a straight line that is fitted to the measured shifts of 7 sites. So few sites make the known error itself unsure, and five of them are complex ions, which we calculated in salts of our own choice."]}, "run_times": {"this_property": ["r²SCAN single point with electric field gradients (10 atoms, 2,312 k-points): 2.5 min on 4 vCPUs (Intel Xeon).", "r²SCAN single point with electric field gradients on a coarser k-mesh as a check (10 atoms, 1,152 k-points): 74 s on 4 vCPUs (Intel Xeon).", "r²SCAN single point (10 atoms, 576 k-points): 32 s on 4 vCPUs (AMD EPYC).", "Together these used 17 vCPU-minutes."]}}